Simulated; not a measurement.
{"formula": "La3TaO7", "space_group": "Cmcm", "property": "Seebeck coefficient against doping and temperature", "of": {"carriers": "holes"}, "method": {"name": "Boltzmann equation at a constant relaxation time, on r²SCAN's bands with spin–orbit coupling", "program": "The DFT code and BoltzTraP2 26.3.1", "known_error": "In our only tests with gaps over 1 eV in r²SCAN, on three oxides and TiCoSb, whose gaps reach 2.2 eV, it fell short of all 14 measured coefficients, typically by a third."}, "notes": ["BoltzTraP2 interpolated the bands from 130 k-points that symmetry leaves distinct, and misses further points near the edges by about 1 meV.", "Each mass is that of one parabolic band with as many holes and the same conductivity or Seebeck coefficient.", "The values without an axis are for grains of all orientations side by side.", "While one sign of carrier conducts, the coefficient depends on how the relaxation time changes with energy, and not on its length. The second set of values has scattering in proportion to the density of states, which in doped crystals missed measurements by more, nearly always falling short, and sometimes had the wrong sign.", "The highest power factor is sought among the dopings of 10¹⁷ to 10²¹ per cm³ that give the coefficient the carriers' own sign, and leave the Fermi level within 0.5 eV of the gap.", "Doping only moves the Fermi level in the static crystal's bands, which is crude at 10²¹ per cm³. Phonon drag and polarons are left out, and whether the crystal can be so doped or so heated isn't calculated.", "The remaining notes are on the crystal's structure and ground state.", "A crystal with this formula and space group has been made, but this one began from another, predicted structure, and needn't have the same arrangement of atoms.", "In a wide-gap oxide of Ti, V, Nb, Ta, Mo or W, the gap in r²SCAN is typically 0 to 15% below the measured edge of absorption, by our tests."], "caution": "The crystal's structure or ground state is in some doubt; see the notes after the results.", "values": {"net_doping_per_cm3": [1e+18, 1e+19, 1e+20, 1e+21], "seebeck_coefficient_microvolt_per_K": {"300 K": [646, 448, 253, 84], "600 K": [724, 525, 328, 139], "900 K": [770, 571, 373, 179]}, "seebeck_coefficient_with_scattering_by_density_of_states_microvolt_per_K": {"300 K": [606, 408, 214, 33], "600 K": [674, 476, 278, 83], "900 K": [719, 521, 322, 125]}, "seebeck_coefficient_by_axis_microvolt_per_K": {"a": {"300 K": [646, 447, 252, 82], "600 K": [719, 521, 323, 132], "900 K": [762, 564, 366, 170]}, "b": {"300 K": [659, 462, 268, 105], "600 K": [746, 548, 351, 161], "900 K": [791, 592, 394, 200]}, "c": {"300 K": [639, 441, 244, 70], "600 K": [719, 521, 324, 141], "900 K": [777, 579, 381, 192]}}, "conductivity_over_relaxation_time_1e18_per_ohm_m_s": {"300 K": [0.012, 0.12, 1.2, 10], "600 K": [0.0093, 0.093, 0.91, 7.6], "900 K": [0.0063, 0.063, 0.62, 5.3]}, "conductivity_over_relaxation_time_by_axis_1e18_per_ohm_m_s": {"a": {"300 K": [0.026, 0.26, 2.6, 22], "600 K": [0.019, 0.19, 1.9, 15], "900 K": [0.013, 0.13, 1.2, 10]}, "b": {"300 K": [0.0054, 0.054, 0.54, 5.4], "600 K": [0.0047, 0.047, 0.47, 4.3], "900 K": [0.0035, 0.035, 0.35, 3.2]}, "c": {"300 K": [0.0059, 0.059, 0.58, 4.4], "600 K": [0.0041, 0.041, 0.4, 3.2], "900 K": [0.0028, 0.028, 0.28, 2.4]}}, "fermi_level_below_the_valence_band_top_eV": {"300 K": [-0.13, -0.07, -0.01, 0.09], "600 K": [-0.33, -0.21, -0.09, 0.06], "900 K": [-0.55, -0.37, -0.19, 0.0]}, "conductivity_mass_in_electron_masses": {"300 K": [2.3, 2.3, 2.3, 2.7], "600 K": [3.0, 3.0, 3.1, 3.7], "900 K": [4.5, 4.5, 4.6, 5.3]}, "seebeck_mass_in_electron_masses": {"300 K": [3.3, 3.3, 3.2, 2.9], "600 K": [3.0, 3.0, 3.0, 2.7], "900 K": [2.8, 2.8, 2.8, 2.7]}, "highest_power_factor_over_relaxation_time_1e10_W_per_m_K2_s": {"300 K": 9.7, "600 K": 16, "900 K": 17}, "doping_at_that_power_factor_per_cm3": {"300 K": 3e+20, "600 K": 6e+20, "900 K": 9e+20}, "seebeck_coefficient_at_that_power_factor_microvolt_per_K": {"300 K": 158, "600 K": 181, "900 K": 192}, "gap_of_these_bands_eV": 4.07}, "structure": {"cell": {"a": 7.731, "b": 11.073, "c": 7.825}, "sites": [["La", "4a", 0, 0, 0], ["La", "8g", 0.2345, 0.2661, 0.25], ["Ta", "4b", 0, 0.5, 0], ["O", "4c", 0, 0.1333, 0.25], ["O", "4c", 0, 0.4513, 0.25], ["O", "4c", 0, 0.8715, 0.25], ["O", "16h", 0.1884, 0.3789, 0.5264]], "relaxed_in": "r²SCAN", "starting_structure": "a guess, made by putting other elements into another crystal's structure, and relaxing or resizing it with learned potentials"}, "ground_state": {"method": "r²SCAN", "program": "dft", "energy_above_hull_meV_per_atom": 6, "magnetic_order": "none"}, "notes_on_the_results": {"notes": ["The bands have a gap of 4.07 eV, against a gap of 4.16 eV without spin–orbit coupling. r²SCAN puts empty f bands too low and filled ones too high, so these results would be unreliable if the narrow f bands of La lay near a band edge, which this calculation doesn't tell.", "Within 0.3 eV of their top, the valence bands have maxima at the zone-boundary point k = (0, 1, 0) (one valley), at the zone-boundary point k = (0, 1, 0.5) (one valley, 0.11 eV lower), at a point near k = (0.33, 0, 0) (2 valleys, 0.14 eV lower) and at a point near k = (0.42, 0.02, 0.5) (2 valleys, 0.21 eV lower). Here k is in the reciprocal axes of the conventional cell. Valleys with a barrier of under 15 meV between them count as one.", "The remaining notes are on the crystal's structure and ground state.", "The crystal lies 6 meV per atom above another structure of this formula, one from the Materials Project in space group Cmcm too but with its atoms arranged differently."]}, "run_times": {"this_property": ["r²SCAN+SOC single point with band energies, 3 runs (22 atoms, 36 k-points): from 17 s (bands at 9 k-points) to 82 s (bands at 129 k-points) on 16 vCPUs (AMD EPYC), summing to 2.2 min.", "BoltzTraP2, band interpolation and Boltzmann transport (22 atoms, 26 bands, 130 irreducible k-points): 5 s on 4 vCPUs (AMD EPYC).", "BoltzTraP2, band interpolation and search for valleys (22 atoms, 26 bands, 130 irreducible k-points): 2 s on 4 vCPUs (AMD EPYC).", "Together these used 36 vCPU-minutes."]}}